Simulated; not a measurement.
{"formula": "Fe2BP3O12", "space_group": "P6_3/m", "property": "the paramagnet's gap, local moments and mass enhancement, from its d electrons' repulsion", "method": {"name": "DFT+DMFT, starting from the crystal as relaxed in r²SCAN+U (U = 2.5 eV on Fe)", "program": "w2dynamics 1.1.5; Quantum ESPRESSO 7.5; TRIQS 4.0.2", "settings": {"double_counting": "following", "kelvin": 600, "anion_u": true}, "run_in": "PBEsol+DMFT at 600 K", "by_quantity": ["band gap: PBEsol+DMFT at 600 K, paramagnetic"], "in_general": "Dynamical mean-field theory solves open d shells' density–density repulsion by quantum Monte Carlo, without magnetic order, spin–orbit coupling or correlations between atoms. It starts from DFT, with a fixed U lowering anions' p levels. U is from linear response (±0.5 eV), and J 70% of the atom's. Gaps are mostly within 1 eV of measurement (Fe₂O₃'s is nearly doubled), γ within about threefold. Some Mott insulators stay metallic. Its bands are r²SCAN's, or PBEsol's if that loop fails, lets a d count run away or loses a high spin. In our tests its gaps on r²SCAN's and PBEsol's bands differed by up to about 0.8 eV, either way. On r²SCAN's its γ was lower in 9 of 10 metals, typically by 15%, and so further below measurement in 8. On r²SCAN's bands over a third of the high-spin oxides of Mn, Fe and Co didn't settle, and so got no values. On PBEsol's, the fluoride MnF₂'s gap is 2 to 4 eV too narrow. Quantum ESPRESSO gives the bands and U. TRIQS gives the orbitals and lattice sums, and w2dynamics the Monte Carlo, which TRIQS repeats. Our own scripts run the loop, fit the self-energy, and derive gaps, masses and γ.", "caveats": ["A broad band may give none, though it holds many states. The gap is found from a self-energy that is continued from imaginary frequencies, so gaps that differ by under about 0.4 eV may differ only by noise.", "Hund's coupling, the double counting and the use of a U on anions were chosen here to suit measured gaps, masses and heat capacities, perhaps including this crystal's."]}, "structure": {"cell": {"a": 8.037, "c": 7.44}, "sites": [["Fe", "4f", "1/3", "2/3", 0.0485], ["B", "2a", 0, 0, 0.25], ["P", "6h", 0.3601, 0.0452, 0.25], ["O", "6h", 0.0577, 0.1903, 0.25], ["O", "6h", 0.1251, 0.5219, 0.25], ["O", "12i", 0.1629, 0.7298, 0.5798]], "relaxed_in": "r²SCAN+U (U = 2.5 eV on Fe)", "starting_structure": "a measured one from the Crystallography Open Database"}, "values": {"paramagnet's_state_by_DMFT_(insulator_semimetal_bad_metal_damped_metal_or_Fermi_liquid)": "insulator", "paramagnet's_gap_by_DMFT_in_eV": 5.0, "magnetic_ions'_share_of_the_states_at_the_poorer_edge_of_the_gap_by_DMFT_taken_as_0_if_there_is_no_gap_or_a_wide_band_sets_it_in_%": 46, "mass_enhancement_by_DMFT": null, "electronic_heat_capacity_coefficient_γ_by_DMFT_per_formula_unit_in_mJ/(mol_K²)": null, "paramagnet's_largest_lasting_local_moment_along_one_axis_by_DMFT_in_μB": 4.7, "largest_instantaneous_local_moment_along_one_axis_by_DMFT_in_μB": 4.76}, "notes_on_the_results": {"notes": ["DFT+DMFT of the paramagnet at 600 K, by w2dynamics and TRIQS on Quantum ESPRESSO's PBEsol bands without spin. A fixed U, from linear response in other compounds, acts on the p shells: 8 eV on O and 2 eV on P. The d shells have U from linear response and J at 70% of the free atom's: 7.2 and 0.82 eV for Fe. r²SCAN's bands were tried first, but the loop didn't settle in two runs.", "The paramagnet is an insulator, with a gap of 5.0 eV, where the bands have none. In their nearest 0.5 eV, the main bodies of states are 46% Fe d on the filled side and 94% Fe d on the empty one.", "Fe's d shell holds 5.26 electrons with its share of the bonds (6.05 in the bands), and that number fluctuates by ±0.48. Electrons in each orbital, lowest level first (x lies along a, and z at right angles to a and b): t₂g (dz²) 1.02; t₂g 1.02 × 2; eg 1.09 × 2.", "Fe's moment is 4.76 μB at any instant, as a root mean square along one axis, and 4.73 μB of that lasts rather than being screened. Its d states peak at about +2.7 eV from the middle of the gap. Peaks that lie over 1 eV away are rough, and may merge. A broad band may give none, though it holds many states. The gap is found from a self-energy that is continued from imaginary frequencies, so gaps that differ by under about 0.4 eV may differ only by noise."]}, "run_times": {"this_calculation": ["Quantum ESPRESSO, DFPT@PBEsol linear-response Hubbard U with its ground state (36 atoms, 1 perturbed atom, coarse k- and q-meshes): 5.5 min on 16 vCPUs (AMD EPYC)."]}}